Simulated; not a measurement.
{"formula": "K6Si2O7", "space_group": "P2_1/c", "property": "phonon spectrum", "method": {"name": "harmonic phonons by finite displacements in r²SCAN", "program": "The DFT code for the forces and phonopy 4.13 for the interpolation, with our own scripts for the force constants and sums", "known_error": "In our tests of r²SCAN on insulators without moments, the highest optical frequency at Γ, without any longitudinal shift, was typically 1.3% from the measured one (91 crystals) and the entropy at 298 K 1.2% (62), with nine in ten within about 6 and 4%, but one soft polar mode was 30% too low."}, "notes": ["The force constants are from frozen waves at 8 distinct wavevectors, on a superlattice that is at least 12 Å across.", "The LO–TO splitting is from Born charges and ε∞ found by perturbation theory with r²SCAN.", "The optical frequencies at Γ are without the shift of the longitudinal modes.", "The sums over the modes are given whether or not the crystal survives to each temperature, and leave out anharmonicity and thermal expansion.", "An instability between the calculated wavevectors could be missed, as could a weak one to a uniform strain.", "The Debye temperature is that of a Debye spectrum with the same mean frequency, and can lie far from the usual one, which rests on the sound waves.", "The dispersion's lines are in the reciprocal axes of the conventional cell, and run from Γ up to the wave that doubles the primitive cell. A point with * is interpolated, which is least sure for the lowest branches, and can make a real mode imaginary. At ζ = 0 the longitudinal modes have their shift for that direction.", "Wavevectors q are in the reciprocal axes of the conventional cell.", "The remaining notes are on the crystal's structure and ground state.", "The gap in r²SCAN is typically 20 to 30% too narrow, by our tests."], "values": {"has_imaginary_modes": false, "highest_frequency_cm-1": 998, "optical_frequencies_at_gamma_cm-1": [37, 72, 80, 83, 84, 89, 91, 99, 100, 101, 104, 107, 108, 112, 116, 117, 120, 121, 126, 129, 129, 130, 132, 136, 137, 139, 142, 144, 147, 150, 153, 157, 157, 162, 163, 164, 167, 168, 173, 173, 181, 186, 188, 192, 197, 197, 206, 209, 216, 221, 230, 284, 295, 299, 312, 312, 323, 359, 360, 362, 369, 453, 457, 471, 473, 479, 480, 487, 498, 505, 507, 606, 617, 810, 810, 870, 872, 914, 920, 920, 925, 927, 930, 934, 960, 960, 969], "highest_longitudinal_frequency_at_gamma_cm-1": 998, "frequencies_at_zone_boundary_cm-1": {"q = (0, 1/2, 1/2)": [43, 43, 62, 62, 77, 77, 82, 82, 87, 87, 96, 96, 99, 99, 108, 108, 108, 108, 111, 111, 125, 125, 125, 125, 136, 136, 136, 136, 142, 142, 145, 145, 151, 151, 154, 154, 161, 161, 169, 169, 175, 175, 179, 179, 195, 195, 195, 195, 205, 205, 210, 210, 231, 231, 295, 295, 309, 309, 324, 324, 357, 357, 366, 366, 458, 458, 474, 474, 479, 479, 495, 495, 505, 505, 616, 616, 815, 815, 872, 872, 918, 918, 921, 921, 932, 932, 944, 944, 988, 988], "q = (1/2, 1/2, 1/2)": [49, 49, 70, 70, 74, 74, 88, 88, 89, 89, 97, 97, 109, 109, 113, 113, 116, 116, 117, 117, 123, 123, 127, 127, 132, 132, 136, 136, 139, 139, 144, 144, 156, 156, 158, 158, 162, 162, 164, 164, 170, 170, 178, 178, 183, 183, 193, 193, 211, 211, 211, 211, 220, 220, 288, 288, 312, 312, 320, 320, 365, 365, 369, 369, 459, 459, 471, 471, 481, 481, 489, 489, 506, 506, 611, 611, 811, 811, 874, 874, 924, 924, 930, 930, 948, 948, 949, 949, 964, 964], "q = (0, 1/2, 0)": [51, 51, 57, 57, 60, 60, 83, 83, 93, 93, 96, 96, 104, 104, 104, 104, 114, 114, 116, 116, 124, 124, 129, 129, 132, 132, 137, 137, 142, 142, 143, 143, 147, 147, 153, 153, 163, 163, 168, 168, 170, 170, 178, 178, 194, 194, 196, 196, 207, 207, 217, 217, 237, 237, 297, 297, 302, 302, 319, 319, 360, 360, 365, 365, 457, 457, 470, 470, 491, 491, 496, 496, 504, 504, 613, 613, 817, 817, 871, 871, 916, 916, 924, 924, 931, 931, 952, 952, 981, 981], "q = (0, 0, 1/2)": [51, 51, 57, 57, 64, 64, 81, 81, 89, 89, 97, 97, 104, 104, 106, 106, 114, 114, 117, 117, 120, 120, 130, 130, 132, 132, 133, 133, 138, 138, 143, 143, 152, 152, 154, 154, 160, 160, 168, 168, 177, 177, 179, 179, 192, 192, 194, 194, 211, 211, 219, 219, 233, 233, 297, 297, 307, 307, 315, 315, 359, 359, 364, 364, 458, 458, 470, 470, 491, 491, 496, 496, 503, 503, 612, 612, 814, 814, 871, 871, 917, 917, 923, 923, 928, 928, 949, 949, 988, 988], "q = (1/2, 0, 0)": [52, 52, 64, 74, 74, 78, 86, 89, 92, 95, 97, 102, 103, 104, 108, 110, 113, 121, 122, 124, 124, 126, 129, 131, 131, 132, 134, 134, 134, 141, 144, 146, 148, 151, 153, 154, 154, 155, 164, 168, 171, 174, 175, 178, 186, 189, 196, 199, 202, 204, 209, 218, 225, 226, 288, 293, 303, 312, 320, 323, 357, 361, 372, 374, 456, 462, 467, 478, 479, 482, 489, 492, 503, 505, 610, 611, 810, 810, 873, 877, 922, 924, 929, 929, 942, 942, 943, 953, 972, 974], "q = (1/2, 0, 1/2)": [54, 54, 69, 69, 79, 79, 84, 84, 96, 96, 100, 100, 106, 106, 109, 109, 114, 114, 119, 119, 123, 123, 127, 127, 131, 131, 133, 133, 139, 139, 146, 146, 150, 150, 154, 154, 158, 158, 160, 160, 172, 172, 176, 176, 187, 187, 192, 192, 202, 202, 223, 223, 234, 234, 291, 291, 303, 303, 315, 315, 368, 368, 371, 371, 456, 456, 469, 469, 486, 486, 493, 493, 502, 502, 610, 610, 808, 808, 874, 874, 924, 924, 930, 930, 944, 944, 954, 954, 964, 964], "q = (1/2, 1/2, 0)": [62, 62, 75, 75, 82, 82, 86, 86, 90, 90, 96, 96, 104, 104, 107, 107, 112, 112, 116, 116, 116, 116, 124, 124, 132, 132, 141, 141, 143, 143, 148, 148, 152, 152, 157, 157, 163, 163, 169, 169, 175, 175, 178, 178, 188, 188, 190, 190, 197, 197, 213, 213, 220, 220, 296, 296, 308, 308, 316, 316, 364, 364, 369, 369, 460, 460, 468, 468, 488, 488, 492, 492, 499, 499, 612, 612, 813, 813, 874, 874, 919, 919, 929, 929, 943, 943, 957, 957, 964, 964]}, "dispersion_cm-1": {"(ζ, 0, 0)": {"ζ = 0": [0, 0, 0, 37, 72, 80, 83, 84, 89, 91, 99, 100, 101, 104, 107, 108, 112, 117, 119, 120, 121, 128, 129, 129, 130, 133, 136, 137, 139, 143, 144, 147, 150, 153, 157, 158, 162, 164, 167, 168, 172, 173, 177, 182, 186, 188, 192, 197, 197, 209, 216, 221, 230, 259, 284, 295, 299, 311, 312, 323, 359, 361, 362, 369, 453, 457, 471, 473, 480, 485, 498, 502, 505, 509, 606, 617, 810, 818, 870, 872, 920, 920, 925, 927, 928, 930, 945, 960, 969, 992], "ζ = 1/4*": [39, 39, 53, 67, 73, 75, 80, 85, 89, 97, 97, 102, 102, 106, 111, 111, 115, 115, 116, 123, 124, 125, 128, 129, 132, 133, 135, 137, 140, 142, 145, 146, 148, 149, 150, 153, 161, 162, 162, 167, 169, 169, 176, 180, 184, 192, 192, 198, 205, 208, 212, 224, 227, 239, 292, 296, 300, 312, 314, 317, 362, 362, 368, 368, 456, 458, 468, 474, 484, 484, 494, 496, 504, 506, 608, 613, 810, 813, 872, 874, 921, 925, 926, 927, 932, 940, 944, 953, 971, 984], "ζ = 1/2": [52, 52, 64, 74, 74, 78, 86, 89, 92, 95, 97, 102, 103, 104, 108, 110, 113, 121, 122, 124, 124, 126, 129, 131, 131, 132, 134, 134, 134, 141, 144, 146, 148, 151, 153, 154, 154, 155, 164, 168, 171, 174, 175, 178, 186, 189, 196, 199, 202, 204, 209, 218, 225, 226, 288, 293, 303, 312, 320, 323, 357, 361, 372, 374, 456, 462, 467, 478, 479, 482, 489, 492, 503, 505, 610, 611, 810, 810, 873, 877, 922, 924, 929, 929, 942, 942, 943, 953, 972, 974]}, "(0, ζ, 0)": {"ζ = 0": [0, 0, 0, 37, 72, 80, 83, 85, 89, 91, 99, 101, 101, 104, 107, 108, 112, 116, 117, 121, 121, 126, 129, 129, 130, 132, 136, 137, 139, 142, 147, 149, 152, 153, 157, 157, 162, 163, 164, 168, 173, 173, 180, 181, 186, 188, 192, 197, 206, 209, 214, 216, 221, 269, 284, 295, 299, 311, 312, 323, 359, 360, 362, 369, 453, 457, 471, 473, 479, 487, 496, 504, 507, 514, 606, 617, 810, 823, 870, 872, 914, 920, 923, 925, 927, 934, 950, 960, 969, 988], "ζ = 1/4*": [28, 30, 43, 52, 67, 73, 78, 84, 88, 90, 95, 99, 102, 105, 106, 109, 110, 117, 118, 121, 123, 126, 127, 128, 130, 132, 137, 140, 141, 142, 143, 145, 148, 154, 156, 157, 161, 161, 164, 170, 171, 174, 177, 180, 187, 194, 195, 201, 204, 208, 212, 220, 221, 258, 290, 296, 300, 308, 314, 322, 359, 360, 362, 368, 455, 458, 470, 472, 483, 490, 495, 502, 505, 509, 609, 616, 812, 821, 871, 872, 914, 918, 924, 925, 928, 933, 950, 956, 974, 986], "ζ = 1/2": [51, 51, 57, 57, 60, 60, 83, 83, 93, 93, 96, 96, 104, 104, 104, 104, 114, 114, 116, 116, 124, 124, 129, 129, 132, 132, 137, 137, 142, 142, 143, 143, 147, 147, 153, 153, 163, 163, 168, 168, 170, 170, 178, 178, 194, 194, 196, 196, 207, 207, 217, 217, 237, 237, 297, 297, 302, 302, 319, 319, 360, 360, 365, 365, 457, 457, 470, 470, 491, 491, 496, 496, 504, 504, 613, 613, 817, 817, 871, 871, 916, 916, 924, 924, 931, 931, 952, 952, 981, 981]}, "(0, 0, ζ)": {"ζ = 0": [0, 0, 0, 37, 72, 81, 83, 84, 90, 91, 99, 100, 101, 104, 107, 108, 112, 116, 117, 120, 121, 129, 129, 130, 131, 136, 137, 139, 141, 144, 146, 147, 150, 153, 157, 157, 162, 164, 167, 168, 171, 173, 175, 186, 188, 192, 192, 197, 197, 208, 209, 221, 230, 259, 284, 295, 299, 311, 312, 323, 359, 360, 362, 369, 453, 457, 471, 473, 480, 487, 498, 502, 505, 509, 606, 617, 810, 819, 870, 872, 914, 920, 920, 925, 927, 930, 951, 960, 969, 998], "ζ = 1/4*": [28, 30, 44, 48, 71, 77, 78, 86, 86, 93, 95, 97, 101, 103, 109, 111, 114, 115, 116, 119, 123, 127, 129, 132, 132, 132, 136, 136, 139, 141, 144, 145, 148, 151, 156, 159, 161, 162, 166, 170, 173, 177, 177, 181, 191, 191, 193, 195, 207, 209, 209, 220, 228, 250, 291, 296, 300, 311, 313, 320, 359, 359, 362, 367, 455, 458, 470, 472, 484, 489, 497, 501, 504, 506, 608, 616, 811, 818, 871, 872, 915, 919, 921, 924, 927, 930, 950, 953, 978, 995], "ζ = 1/2": [51, 51, 57, 57, 64, 64, 81, 81, 89, 89, 97, 97, 104, 104, 106, 106, 114, 114, 117, 117, 120, 120, 130, 130, 132, 132, 133, 133, 138, 138, 143, 143, 152, 152, 154, 154, 160, 160, 168, 168, 177, 177, 179, 179, 192, 192, 194, 194, 211, 211, 219, 219, 233, 233, 297, 297, 307, 307, 315, 315, 359, 359, 364, 364, 458, 458, 470, 470, 491, 491, 496, 496, 503, 503, 612, 612, 814, 814, 871, 871, 917, 917, 923, 923, 928, 928, 949, 949, 988, 988]}}, "density_of_states": {"bin_width_cm-1": 50, "percent_of_modes": [1, 12, 23, 17, 7, 2, 4, 4, 0, 9, 2, 0, 2, 0, 0, 0, 2, 2, 8, 4]}, "mean_frequency_cm-1": 329, "mean_frequency_by_element_cm-1": {"K": 137, "Si": 576, "O": 422}, "debye_temperature_of_the_mean_frequency_K": 630, "widest_gap_cm-1": 191, "branch_groups": [{"branches": 54, "range_cm-1": [0, 269], "kinetic_energy_percent": {"K": 66, "O": 29}}, {"branches": 6, "range_cm-1": [284, 324], "kinetic_energy_percent": {"O": 84, "Si": 12}}, {"branches": 4, "range_cm-1": [357, 374], "kinetic_energy_percent": {"O": 99}}, {"branches": 10, "range_cm-1": [453, 514], "kinetic_energy_percent": {"O": 75, "Si": 25}}, {"branches": 2, "range_cm-1": [606, 617], "kinetic_energy_percent": {"Si": 58, "O": 41}}, {"branches": 2, "range_cm-1": [808, 823], "kinetic_energy_percent": {"O": 86, "Si": 14}}, {"branches": 2, "range_cm-1": [870, 877], "kinetic_energy_percent": {"O": 75, "Si": 24}}, {"branches": 10, "range_cm-1": [914, 998], "kinetic_energy_percent": {"O": 60, "Si": 40}}], "zero_point_energy_meV_per_atom": 61.1, "vibrational_free_energy_meV_per_atom": {"50 K": 61, "100 K": 58, "200 K": 44, "298 K": 22, "600 K": -84, "1000 K": -279}, "vibrational_entropy_J_per_K_mol_atoms": {"50 K": 2.5, "100 K": 8.3, "200 K": 18.2, "298 K": 25.5, "600 K": 40.6, "1000 K": 52.7}, "isochoric_heat_capacity_J_per_K_mol_atoms": {"50 K": 5.3, "100 K": 11.5, "200 K": 17.0, "298 K": 19.7, "600 K": 23.0, "1000 K": 24.2}, "isochoric_specific_heat_at_298_K_J_per_g_K": 0.732, "mean_on_site_force_constant_N_per_m": {"K": 49, "Si": 716, "O": 249}, "rms_displacement_along_one_axis_at_298_K_Å": {"K": 0.127, "Si": 0.087, "O": 0.131}, "rms_displacement_along_one_axis_at_0_K_Å": {"K": 0.06, "Si": 0.045, "O": 0.068}, "rms_displacement_by_axis_at_298_K_Å": {"K": {"a": 0.123, "b": 0.122, "c": 0.131}, "Si": {"a": 0.092, "b": 0.083, "c": 0.09}, "O": {"a": 0.133, "b": 0.121, "c": 0.137}}}, "structure": {"cell": {"a": 6.436, "b": 8.87, "c": 10.855, "beta": 124.88}, "sites": [["K", "4e", 0.1028, 0.2179, 0.2224], ["K", "4e", 0.2931, 0.5262, 0.0454], ["K", "4e", 0.4708, 0.149, 0.0857], ["Si", "4e", 0.174, 0.636, 0.6263], ["O", "2a", 0, 0, 0], ["O", "4e", 0.0054, 0.2147, 0.4346], ["O", "4e", 0.2391, 0.5818, 0.7878], ["O", "4e", 0.4279, 0.6589, 0.6287]], "relaxed_in": "r²SCAN", "starting_structure": "a measured one from the Crystallography Open Database"}, "ground_state": {"method": "r²SCAN", "program": "dft", "energy_above_hull_meV_per_atom": 0, "magnetic_order": "none"}, "notes_on_the_results": {"notes": ["The zone's boundary is listed only where a wave doubles the cell. The softest mode there has 50% of its kinetic energy on K and 43% on O. O moves furthest."]}, "run_times": {"this_property": ["r²SCAN single point (30 atoms, 32 k-points): 19 s on 4 vCPUs (AMD EPYC).", "r²SCAN single point, 212 runs: from 8 s (30 atoms, 32 k-points) to 60 s (60 atoms, 16 k-points) on 16 vCPUs, summing to 83 min.", "r²SCAN DFPT permittivity and Born charges with their ground state (30 atoms, 24 k-points, further k-points of its own for the field's response): 2.4 min on 4 vCPUs (Intel Xeon Platinum 8259CL).", "phonopy, phonon spectrum and thermal properties from given force constants (30 atoms): 9 s on 4 vCPUs (AMD EPYC).", "phonopy, phonon density of states from given force constants (30 atoms): 4 s on 4 vCPUs (AMD EPYC).", "phonopy, phonon dispersion from given force constants (30 atoms): 2 s on 4 vCPUs (AMD EPYC).", "Together these used 22 vCPU-hours."]}}